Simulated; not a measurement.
{"formula": "TiRh3", "space_group": "Pm-3m", "property": "electron–phonon coupling and superconductivity", "method": {"name": "Harmonic phonons and their coupling to the electrons by linear response in r²SCAN, without spin–orbit coupling, and then the isotropic Eliashberg equations, with an assumed μ* of 0.13, the conventional value (arXiv:cond-mat/9604124), which we take at the phonons' root mean square energy", "program": "dft", "known_error": "In our tests on 39 superconductors it gave 0.3 to 5.5 times the measured transition temperature, and typically 1.3 times, on 20 its λ was typically 1.5 times the value inferred from experiment, and a few metals that hardly superconduct, or don't, got transitions of up to 12 K."}, "notes": ["The mesh of phonons stands for a supercell 13 Å wide. The electrons' smearing of 0.4 eV, with which the phonons were calculated, can hide a weak charge-density wave. For the sums over the Fermi surface, the phonons and their coupling were interpolated onto a much denser mesh.", "Our own script gets the gap at 0 K, which is Δ and not 2Δ, from the isotropic transition by Mitrović's fit, the coherence length from that gap, and the penetration depth from λ and the plasma energy, as means over directions for a crystal without defects."], "caution": "Some of these results are doubtful; see the notes after them.", "structure": {"cell": {"a": 3.821}, "sites": [["Ti", "1a", 0, 0, 0], ["Rh", "3c", 0, 0.5, 0.5]], "relaxed_in": "r²SCAN", "starting_structure": "a measured one from the Crystallography Open Database"}, "values": {"electron_phonon_coupling_lambda": 0.42, "lambda_by_the_element_that_moves": {"Ti": 0.1, "Rh": 0.32}, "three_lowest_branches_share_of_lambda_percent": 25, "most_strongly_coupled_share_of_the_zone_that_gives_half_of_lambda_percent": 45, "superconducting_temperature_K": 0.56, "superconducting_temperature_at_other_mu_star_K": {"0.10": 1.2, "0.16": 0.2}, "superconducting_temperature_anisotropic_K": 0.64, "superconducting_temperature_by_mcmillans_formula_K": 0.62, "superconducting_temperature_by_allen_and_dynes_formula_K": 0.63, "superconducting_gap_meV": 0.086, "london_penetration_depth_nm": 38, "coherence_length_nm": 860, "sommerfeld_coefficient_with_phonon_enhancement_mJ_per_K2_per_mol_of_formula_units": 11, "states_of_both_spins_at_fermi_level_per_eV_per_atom": 0.82, "plasma_energy_eV": 6.2, "root_mean_square_fermi_speed_1e6_m_per_s": 0.5, "coupling_weighted_logarithmic_mean_phonon_energy_meV": 21, "coupling_weighted_root_mean_square_phonon_energy_meV": 22, "lambda_times_mean_square_phonon_energy_meV2": 200, "phonon_energy_below_which_half_of_lambda_lies_meV": 21, "highest_phonon_energy_meV": 34}, "measured": ["Measured: Sommerfeld coefficient 2.85 mJ/(K²·mol of atoms) (low-temperature specific heat)."], "ground_state": {"method": "r²SCAN", "program": "dft", "energy_above_hull_meV_per_atom": 0, "magnetic_order": "none"}, "notes_on_the_results": {"notes": ["The anisotropic transition temperature is from equations that let the gap vary over the Fermi surface, and follow the density of states away from the Fermi level. At a quarter of that temperature, the middle 90% of the states at the Fermi level have gaps of 0.063 to 0.113 meV, a spread of 55% of their mean. With a transition under 1 K, that spread is unsure, and isn't among the values.", "With an eighth of the points on the mesh for the Fermi surface, λ comes out within 1%, and the transition within 0.1 K. The density of states on the mesh for the Fermi surface is 4% above the converged one, so λ is probably about as much too high. The figure that is given for the states at the Fermi level is the converged one, and not the mesh's. The phonons' own mesh wasn't refined.", "The remaining notes are on the crystal's structure and ground state.", "Learned potentials relaxed some other structures of this formula and put them higher, and DFT didn't calculate them, so one may still be lower."]}, "run_times": {"this_property": ["r²SCAN single point (4 atoms, 256 k-points): 3 s on 4 vCPUs (AMD EPYC).", "r²SCAN relaxation, 2 runs (4 atoms): 7 s (686 k-points, 4 steps) and 11 s (3,456 k-points, 3 steps) on 4 vCPUs (AMD EPYC).", "r²SCAN DFPT electron–phonon coupling with its ground state, Boltzmann resistivity and Eliashberg equations (4 atoms, 864 k-points, 32-point q-mesh, 16,384-point fine k- and q-mesh): 9.9 min on 16 vCPUs (AMD EPYC).", "Together these used 2.7 vCPU-hours."]}}